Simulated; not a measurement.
{"formula": "K3Tl3MnO8", "space_group": "R-3m", "property": "magnetic ordering temperature, exchange couplings and magnons", "method": {"name": "r²SCAN fit to collinear orders' energies, with a classical Monte Carlo", "program": "The DFT code and UppASD 6.0.2", "known_error": "On insulators in our tests, it came within a quarter of the measured ordering temperature for 8 of 17, and was mostly too high."}, "notes": ["These values belong to the calculated collinear order, which may well not be the real one, and another order would have others.", "The couplings are from the energies of collinear orders, with the relaxed crystal held. 6 runs were made, in cells of up to 30 atoms. The k-meshes have 24 to 25 points.", "The model leaves out anisotropy, which can hold a collinear order against a small gain.", "The Curie–Weiss temperature is much rougher than an ordering temperature, and can have the wrong sign where couplings compete.", "A coupling's neighbours are the number of such pairs that an atom of its first site has, on average.", "With the same couplings, quantum spins S would have mean-field and Curie–Weiss temperatures (S + 1)/S times as large as these classical ones.", "For Cr, Mn, Fe and Ni, r²SCAN's couplings are about 1.2 to 2.2 times too strong (judging by Alaei et al., arXiv:2504.15764). Classical spins order too low, which partly hides that in the temperature.", "The values leave out spin–orbit coupling.", "The remaining notes are on the crystal's structure and ground state.", "r²SCAN can choose the wrong magnetic order, or give one to a crystal that really has none."], "caution": "Some of these results are doubtful; see the notes after them.", "structure": {"cell": {"a": 6.618, "c": 18.601}, "sites": [["K", "9d", 0.5, 0, 0.5], ["Tl", "9e", 0.5, 0, 0], ["Mn", "3a", 0, 0, 0], ["O", "6c", 0, 0, 0.2689], ["O", "18h", 0.1422, 0.8578, 0.0576]], "relaxed_in": "r²SCAN", "starting_structure": "a calculated one from the Alexandria database"}, "values": {"neel_temperature_K": null, "mean_field_temperature_K": null, "curie_weiss_temperature_K": -10, "model_keeps_the_order": false, "magnon_bandwidth_meV": null, "mean_spins_with_what_they_induce_μB": {"Mn": 3.0}, "chief_couplings": [{"pair": "Mn–Mn", "distance_Å": 6.62, "neighbours": 6, "spins": "67% opposed", "J_meV": -0.45}]}, "ground_state": {"method": "r²SCAN", "program": "dft", "energy_above_hull_meV_per_atom": 45, "magnetic_order": "antiferromagnetic"}, "notes_on_the_results": {"notes": ["They are fitted to E = −Σ J e·e over pairs of unit vectors, so a positive J favours parallel spins. There are 2 couplings, out to 7.3 Å, which take in those of longer bonds. Of the couplings, 1 is too small to tell from none, and taken as none. The fit misses the energies by 0.06 meV per spin, where those energies span 1.9 meV per spin. So large a misfit could hide weak couplings that matter, so the results are rough.", "All of one atom's couplings add up to: Mn +0.90 meV. In such a sum each counts as positive where it favours this order. In the model, parallel spins lie 1.8 meV per spin above this order, with the structure held.", "Cooled in UppASD, the model ends in a spiral or canted state, 0.23 meV per spin below this order. That gain is 33.3% of the cooled state's energy. In that state the Mn–Mn pairs at 6.62 Å that are parallel in this order have a mean cosine of −0.50, and the Mn–Mn pairs at 6.62 Å that are opposed in this order have a mean cosine of −0.50.", "In a classical Monte Carlo (UppASD) the cooled state orders at 1.6 K, against 5.2 K in mean field. Since that state isn't the collinear order that was calculated, neither of its temperatures is given as a value. In one direction its order has next to no stiffness, since its layers or chains are hardly coupled or since couplings cancel, and a lone layer or chain of such spins never quite orders. So the Monte Carlo's figure is only an estimate: the temperature at which the order spreads across the finite sample that was simulated, or across one of its layers. Whether and where the real crystal orders would depend on its anisotropy and on quantum fluctuations, which are left out.", "The remaining notes are on the crystal's structure and ground state.", "Without a U, the gap in r²SCAN of a compound with moments on an open d shell can be several times too narrow."]}, "run_times": {"this_property": ["r²SCAN single point, 4 runs (30 atoms, 24 k-points, spin-polarised): 5 to 14 s each on 16 vCPUs, summing to 34 s.", "r²SCAN single point, 2 runs (30 atoms, 25 k-points, spin-polarised): 9 s each on 4 vCPUs (AMD EPYC).", "UppASD, classical Heisenberg Monte Carlo temperature scan with the model's ground state (2 spins and 6 couplings per cell, supercells of some thousands of spins): 91 s on 16 vCPUs (AMD EPYC).", "Together these used 35 vCPU-minutes."]}}